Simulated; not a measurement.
{"formula": "C22H14BrN3", "space_group": "Cc", "property": "band gap", "method": {"name": "HSE06, without phonons or spin–orbit coupling, but for the values that name the coupling", "program": "dft", "known_error": ""}, "notes": ["HSE06's band edges were sought on its k-mesh, at points where the ground state's bands lie at or near their edges, and where its own levels pointed to a narrower gap. So a place that symmetry doesn't fix is usually taken from those bands, and is only rough.", "Coordinates of k are in the reciprocal axes of the conventional cell."], "values": {"band_gap_eV": 3.16, "gap_type": "indirect, but nearly direct", "valence_top_at": "zone-boundary point k = (0, 1, 0)", "conduction_bottom_at": "near k = (0.4, 0, −0.67)", "least_direct_gap_eV": 3.17, "least_direct_gap_at": "zone-boundary point k = (0, 1, 0)", "band_gap_with_spin_orbit_eV": 3.16}, "structure": {"cell": {"a": 13.054, "b": 16.167, "c": 9.655, "beta": 125.07}, "sites": [["C", "4a", 0, 0.0074, 0], ["C", "4a", -0.0013, 0.0787, 0.5198], ["C", "4a", 0.0254, 0.3747, 0.7669], ["C", "4a", 0.0454, 0.4587, 0.7609], ["C", "4a", 0.0786, 0.1102, 0.2309], ["C", "4a", 0.0991, 0.3323, 0.919], ["C", "4a", 0.0978, 0.1185, 0.6678], ["C", "4a", 0.1043, 0.054, 0.1447], ["C", "4a", 0.1361, 0.4999, 0.4069], ["C", "4a", 0.1744, 0.1493, 0.3768], ["C", "4a", 0.1901, 0.3731, 0.0667], ["C", "4a", 0.1986, 0.3614, 0.6306], ["C", "4a", 0.2081, 0.459, 0.063], ["C", "4a", 0.2286, 0.0379, 0.2061], ["C", "4a", 0.2723, 0.327, 0.2295], ["C", "4a", 0.2971, 0.1309, 0.4365], ["C", "4a", 0.299, 0.4131, 0.7472], ["C", "4a", 0.3036, 0.4989, 0.7216], ["C", "4a", 0.3256, 0.0759, 0.353], ["C", "4a", 0.4041, 0.3621, 0.3246], ["C", "4a", 0.3959, 0.3724, 0.8969], ["C", "4a", 0.4031, 0.4537, 0.3525], ["H", "4a", -0.0178, 0.1224, 0.1848], ["H", "4a", 0.0879, 0.2662, 0.9239], ["H", "4a", 0.152, 0.4352, 0.397], ["H", "4a", 0.1541, 0.193, 0.4429], ["H", "4a", 0.2503, -0.0051, 0.1402], ["H", "4a", 0.236, 0.3324, 0.3076], ["H", "4a", 0.272, 0.2611, 0.2039], ["H", "4a", 0.3156, 0.2568, 0.8382], ["H", "4a", 0.4218, 0.063, 0.4008], ["H", "4a", 0.4414, 0.3511, 0.2493], ["H", "4a", 0.4658, 0.33, 0.4443], ["H", "4a", 0.4531, 0.1574, 0.1531], ["H", "4a", 0.471, 0.2599, 0.0013], ["H", "4a", 0.4909, -0.0082, 0.642], ["N", "4a", 0.1223, 0.3126, 0.5464], ["N", "4a", 0.1774, 0.1546, 0.7846], ["N", "4a", 0.3899, 0.2915, 0.9251], ["Br", "4a", 0.429, 0.1812, 0.6403]], "relaxed_in": "r²SCAN+rVV10", "starting_structure": "a measured one from the Crystallography Open Database"}, "ground_state": {"method": "r²SCAN+rVV10", "program": "dft", "energy_above_hull_meV_per_atom": 248, "band_gap_eV": 2.48, "magnetic_order": "none"}, "notes_on_the_results": {"notes": ["At their nearest, the two edges' k-points lie 0.30 Å⁻¹ apart.", "Spin–orbit coupling doesn't change the gap in r²SCAN on this structure, and so is taken not to change HSE06's."]}, "run_times": {"this_property": ["HSE06 single point with band energies (80 atoms, 12 k-points, bands at 4 k-points): 58 s on 32 vCPUs (Intel Xeon).", "r²SCAN single point, 2 runs (80 atoms): 19 s (12 k-points) and 26 s (60 k-points) on 16 vCPUs (Intel Xeon).", "r²SCAN single point with band energies, 3 runs (80 atoms, 12 k-points): from 23 s (bands at 28 k-points) to 1.8 min (bands at 11 k-points) on 16 vCPUs (Intel Xeon), summing to 3.1 min.", "r²SCAN+SOC single point with band energies (80 atoms, 12 k-points, with a search for the band edges over many further k-points): 2.0 min on 16 vCPUs (AMD EPYC).", "Together these used 2.1 vCPU-hours.", "Of these, the runs added for a study of the band edges with spin–orbit coupling (methods run: r²SCAN, r²SCAN+SOC) used 95 vCPU-minutes.", "A calculation may also rest on runs that weren't added for it."]}}